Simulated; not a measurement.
{"formula": "FeTaMoO6", "space_group": "P4_2nm", "property": "orbital make-up of the electronic states", "method": {"name": "r²SCAN+U (U = 2.5 eV on Fe and 2.7 eV on Mo), with Löwdin's projections of the states", "program": "our DFT code", "known_error": "In our tests on eleven compounds of Cr to Ni, VASP's U, which acts on other orbitals than our DFT code's, gave the d states 1 to 9 points more of the valence edge, in one made the lowest empty state another band's, and moved the d states' centre up by up to 0.4 eV and the anion's p down by up to 0.6 in the five where those were compared, while another choice of orbitals often changes a share by 10 to 60% of itself."}, "notes": ["Our DFT code projects the states on free atoms' orbitals, made orthogonal by Löwdin's method, and our own script averages over energy, so counts and shares are approximate.", "A shell's centre is the mean energy of the middle 80% of its filled states, over all its element's atoms, and its marks are the means around their 10% and 90% points. Its count includes its share of the bonds, so a formally empty shell has one too.", "What a shell has below the lowest energy that is counted, as in the 2s bands of N, O and F, is left out, so its count can be short.", "Energies are from the valence-band top, and states are counted down to −12 eV. A shell may have gaps between its marks, so its centre is a mean and needn't be a level. Weight in a distant band can pull a mark far out, and the centre too.", "The U lowers the filled states of the shell that it acts on and raises the empty ones, so these figures depend on its size.", "The shares of the highest filled and the lowest empty state are means over any states that are degenerate with them. Those within 0.3 eV can differ, since a flatter band nearby can outweigh that state.", "The rest of the states lies in shells that aren't named, such as most elements' outer s, or in no orbital, as between the atoms. Most metals' empty p shells aren't projected on, so their neighbours' counts and shares take in part of that weight.", "These states are calculated without spin–orbit coupling, which would split Ta 5d.", "The remaining notes are on the crystal's structure and ground state.", "The gap in r²SCAN+U may be too narrow, but a U on Mo or W can also open a gap in a crystal that is really a metal.", "r²SCAN+U can choose the wrong magnetic order, or give one to a crystal that really has none."], "caution": "The crystal's structure or ground state is in some doubt; see the notes after the results.", "structure": {"cell": {"a": 4.676, "c": 9.383}, "sites": [["Fe", "2a", 0, 0, 0], ["Ta", "2a", 0, 0, 0.3367], ["Mo", "2a", 0, 0, 0.6649], ["O", "4c", 0.1923, 0.1923, 0.4973], ["O", "4c", 0.2058, 0.2058, 0.8214], ["O", "4c", 0.2139, 0.2139, 0.1789]], "relaxed_in": "r²SCAN+U (U = 2.5 eV on Fe and 2.7 eV on Mo)", "starting_structure": "a calculated one from the Alexandria database"}, "values": {"filled_shells": {"Fe 3d": {"electrons_per_atom": 6.1, "centre_eV": -3.25, "lower_mark_eV": -6.1, "upper_mark_eV": -0.3}, "Ta 5d": {"electrons_per_atom": 2.3, "centre_eV": -5.45, "lower_mark_eV": -7.1, "upper_mark_eV": -2.9}, "Mo 4d": {"electrons_per_atom": 3.5, "centre_eV": -5.01, "lower_mark_eV": -7.3, "upper_mark_eV": -1.0}, "O 2p": {"electrons_per_atom": 4.9, "centre_eV": -4.23, "lower_mark_eV": -6.7, "upper_mark_eV": -2.0}}, "shares_within_0.3_eV_of_the_valence_band_top_percent": {"Fe 3d": 89, "O 2p": 6, "Mo 4d": 3, "Ta 5d": 1, "the rest": 1}, "shares_within_0.3_eV_of_the_conduction_band_bottom_percent": {"Mo 4d": 58, "O 2p": 23, "Ta 5d": 13, "Fe 3d": 2, "the rest": 4}, "shares_of_the_highest_filled_state_percent": {"Fe 3d": 90, "O 2p": 7, "Mo 4d": 1, "Ta 5d": 1, "the rest": 1}, "shares_of_the_lowest_empty_state_percent": {"Mo 4d": 58, "O 2p": 19, "Ta 5d": 16, "Fe 3d": 3, "the rest": 4}}, "ground_state": {"method": "r²SCAN+U", "program": "our DFT code", "energy_above_hull_meV_per_atom": 51, "magnetic_order": "antiferromagnetic"}, "notes_on_the_results": {"notes": ["The remaining notes are on the crystal's structure and ground state.", "The electrons with a U may settle in several states, and this is the lowest that a search found in this cell."]}, "run_times": {"this_property": ["Our DFT code, r²SCAN+U single point with density of states (36 atoms, 5×5×5 k-mesh, 9×9×9 k-mesh for the density of states, spin-polarised): 4.2 min on 16 vCPUs (AMD EPYC)."]}}